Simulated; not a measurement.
{"formula": "EuOI", "space_group": "P4/nmm", "property": "electric field gradients and quadrupole couplings", "method": {"name": "r²SCAN+rVV10", "program": "dft", "known_error": "In our tests on 74 crystals, none a known magnet or with a U, 83 quadrupole couplings lay typically 10% from the measured ones, but small ones can be far off, and in four salts with nearly degenerate d orbitals Fe's Mössbauer splittings were mostly 1.6 to 3 times too large."}, "notes": ["The gradients are for atoms at rest. Vzz is the tensor's principal value of largest size. A coupling is the size of eQVzz/h, for the isotope's tabulated quadrupole moment Q (Stone, IAEA, INDC(NDS)-0833, 2021).", "Spin–orbit coupling is left out, which can move the gradients at and beside Eu and I. In our tests it moved some heavy elements' by next to nothing, and Bi's in Bi₂Se₃ by over half.", "The gradients are those of the magnetic state, whose order, uneven filling of the orbitals or slight distortion can give a site a gradient or an asymmetry that the structure's symmetry forbids. Where it makes a site's atoms differ, the largest is given. An NQR line leaves out the hyperfine field of that order, which would split it.", "The remaining notes are on the crystal's structure and ground state.", "r²SCAN can make the volume of a compound of divalent Eu 5% too small. It also binds trivalent Eu too weakly, by about 0.6 eV for each Eu atom beyond its usual error, in our test against measurement."], "caution": "Some of these results are doubtful; see the notes after them.", "structure": {"origin_choice": 2, "cell": {"a": 3.98, "c": 9.267}, "sites": [["Eu", "2c", 0.25, 0.25, 0.1236], ["O", "2a", 0.75, 0.25, 0], ["I", "2c", 0.25, 0.25, 0.6694]], "relaxed_in": "r²SCAN+rVV10", "starting_structure": "a measured one from the Crystallography Open Database"}, "values": {"sites": {"Eu": {"Vzz_1e21_V_per_m2": null}, "O": {"Vzz_1e21_V_per_m2": -1.3, "asymmetry": 0.0, "isotope": "17O", "quadrupole_coupling_size_MHz": 0.804, "highest_NQR_line_MHz": 0.241}, "I": {"Vzz_1e21_V_per_m2": -9.78, "asymmetry": 0.0, "Vzz_axis": "along c", "isotope": "127I", "quadrupole_coupling_size_MHz": 163, "highest_NQR_line_MHz": 48.8}}}, "ground_state": {"method": "r²SCAN+rVV10", "program": "dft", "energy_above_hull_meV_per_atom": 0, "magnetic_order": "ferromagnetic"}, "notes_on_the_results": {"notes": ["In 10²¹ V/m², Vzz comes out as +13.0 (asymmetry 0.00) at Eu. That isn't given as a value, since the f shell isn't half full, and this calculation can't be relied on for which of its orbitals are filled.", "By Löwdin's projections, I's p orbital along the axis of Vzz holds 1.79 electrons, and the two across it 1.72 each on average. These counts move charge from anions to cations, so they compare only between sites with like neighbours, and to about 0.03 electron. In our tests an imbalance of under 0.2 electron followed the gradient poorly.", "At O, a coarser mesh of k-points may change the gradient by up to a quarter, or by 0.04 × 10²¹ V/m² where it is small.", "The remaining notes are on the crystal's structure and ground state.", "Its Eu has a moment of about 6 μB, which marks it as trivalent, or nearly so. The real trivalent ion has no moment in its ground state, since its orbital moment, which is left out here, cancels its spin. r²SCAN+rVV10 also puts its one empty majority-spin 4f level at or just above the Fermi level, which closes any real gap or makes it far too narrow.", "r²SCAN puts europium's filled 4f states too high, which often closes a gap, and then makes its magnetic order unreliable. In that functional the crystal's electrons nearly fill whole bands, so the real one may well be a semiconductor.", "Spin–orbit coupling takes the ground state's density of states at the Fermi level from 0.68 to 0.99 per eV per atom. So large a change may come from a sharp peak, and is then unreliable.", "r²SCAN+rVV10 can choose the wrong magnetic order in a metal."]}, "run_times": {"this_property": ["r²SCAN+rVV10 single point with electric field gradients, 2 runs (6 atoms, spin-polarised): 38 s (1,280 k-points) and 66 s (2,700 k-points) on 16 vCPUs (AMD EPYC).", "r²SCAN+rVV10 single point (6 atoms, 588 k-points, spin-polarised): 84 s on 4 vCPUs (AMD EPYC).", "Together these used 33 vCPU-minutes."]}}